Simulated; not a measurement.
{"formula": "CsKHfSe3", "space_group": "C2/c", "property": "effective masses", "method": {"name": "r²SCAN+rVV10 without spin–orbit coupling or phonons, as the bare bands' conductivity masses, averaged over each edge's carriers at 300 K", "program": "The DFT code and BoltzTraP2 26.3.1", "known_error": "In our tests against HSE06 with spin–orbit coupling, r²SCAN's mean masses were 8% off for the electrons of 12 semiconductors and 13% off for the holes of nine, which were mostly too light."}, "notes": ["A carrier's mass is the harmonic mean over directions.", "The distance to the next band is the least at one k-point, among the states within 0.1 eV of the edge.", "Values are capped at 50 mₑ. A heavier mass is only rough, and the interpolation's noise can make it far too light.", "Coordinates of k are in the reciprocal axes of the conventional cell.", "The remaining notes are on the crystal's structure and ground state.", "The gap in r²SCAN+rVV10 is typically 20 to 30% too narrow, by our tests."], "values": {"electron_mass_mₑ": 1.6, "electron_masses_by_direction_mₑ": {"at 10° from [10−1]": 0.92, "at 6° from [101]": 2.3, "along b": 2.5}, "electron_density_of_states_mass_mₑ": 2.4, "effective_density_of_conduction_states_at_300_K_per_cm3": 9.5e+19, "conduction_bottom_at": "near k = (0.24, 1, 0.29)", "distance_to_the_next_conduction_band_eV": 0.4, "hole_mass_mₑ": 1.2, "hole_masses_by_direction_mₑ": {"at 18° from [10−1]": 0.61, "at 14° from [101]": 1.3, "along b": "over 50"}, "hole_density_of_states_mass_mₑ": 2.4, "effective_density_of_valence_states_at_300_K_per_cm3": 9.1e+19, "valence_top_at": "Γ", "distance_to_the_next_valence_band_eV": 0.1}, "structure": {"cell": {"a": 7.632, "b": 15.467, "c": 7.136, "beta": 104.04}, "sites": [["Cs", "4e", 0, 0.2541, 0.25], ["K", "4e", 0, 0.5911, 0.25], ["Hf", "4e", 0, 0.9532, 0.25], ["Se", "4e", 0, 0.7927, 0.25], ["Se", "8f", 0.2215, 0.0435, 0.5063]], "relaxed_in": "r²SCAN+rVV10", "starting_structure": "a calculated one from the Alexandria database"}, "ground_state": {"method": "r²SCAN+rVV10", "program": "dft", "energy_above_hull_meV_per_atom": 24, "magnetic_order": "none"}, "notes_on_the_results": {"notes": ["Holes, whose edge lies at Γ: 0.61 mₑ at 18° from [10−1], 1.31 at 14° from [101] and 130 along b, with a harmonic mean of 1.24. Their density-of-states mass, with all bands and valleys, is 2.36 mₑ. At the edge's own wavevector, the next band lies 0.17 eV lower. Among the states within 0.1 eV of the edge, that vertical distance falls to about 0.10 eV."]}, "run_times": {"this_property": ["r²SCAN+rVV10 single point with band energies, 6 runs (12 atoms, 24 k-points): from 19 s (bands at 46 k-points) to 62 s (bands at 283 k-points) on 16 vCPUs, summing to 3.1 min.", "r²SCAN+rVV10 single point with band energies (12 atoms, 24 k-points, bands at 1 k-point): 15 s on 4 vCPUs (Intel Xeon).", "BoltzTraP2, band interpolation and Boltzmann transport (12 atoms, 5 bands, 659 irreducible k-points): 17 s on 4 vCPUs (AMD EPYC).", "Together these used 52 vCPU-minutes."]}}